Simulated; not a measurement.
{"material": "amorphous La₂Si₂O₇", "defect": "Si vacancy", "method": "These results are calculated by density functional theory, in the hybrid HSE06 unless a key names another functional. The film is modelled by 6 periodic cells, with no surface, which were chosen from 8 for a low energy, a wide gap and few dangling bonds. First the learned potential PET-MAD-S 1.6 quenched them from the melt at about 70 K/ps, with springs to keep hot anions from pairing. r²SCAN then aged each by keeping whichever of over 100 local disturbances lowered it, and r²SCAN+rVV10 relaxed it to zero stress. Plain r²SCAN then relaxed its atoms once more. Each site is a random Si atom of a cell. The film only relaxes about the defect, and isn't melted or annealed with it. The search can move the defect by a bond or more, and to another place at each charge. Our plane-wave PAW DFT code relaxed each charge at fixed volume and spin, first in r²SCAN (500 eV) from distorted starts and from the neighbouring charges' structures, and then in HSE06 (450 eV) from the best of those, at Γ. Spin–orbit coupling and zero-point motion are left out. Charged cells have Kumagai and Oba's correction, and vertical levels that of Gake et al., both in our own code, with the film's dielectric constants from perturbation theory in r²SCAN, at Γ in one to three of its cells.", "known_error": "In our tests, mostly on vacancies, H and main-group guests in oxides and nitrides, a site's thermodynamic level in HSE06 moved by 0.05 eV in VASP at the same structures (root mean square), by 0.2 in a cell four times as large, and by 0.2 with 60% more starts, which moved a mean of six sites by 0.1. Most hardly moved, and a few by 1 eV or more. Those starts moved HSE06's vertical levels by 0.4 eV, and formation energies in both HSE06 and r²SCAN by 0.2, apart from two sites in Si₃N₄. Where we compared them, HSE06's gaps of such cells lay from about 1.5 eV under measured ones (SiO₂ and AlN) to about 1 over (Nb₂O₅), so whether a level near an edge is in a real film's gap isn't settled.", "check_against_measurements": "In HSE06, eleven vertical levels in amorphous oxides were 0.9 eV from measured absorption, photoemission and detrapping energies (root mean square), which misses our bar of 0.6, though an absorption also has the attraction that these leave out. The error in a change was 1.2 eV, against 2.1 for predicting none. HSE06's thermodynamic levels in two silicate glasses failed against redox potentials in melts: under 80% of pairs were in order, and changes were worse than predicting none. A melt compensates each charge and these cells don't, and the errors follow the defect's charge, by about 1 eV for each unit.", "definitions": "A level is the Fermi level at which two relaxed charges are equal in energy, whatever barrier lies between them. A vertical level keeps the atoms of its first charge, and has no attraction between electron and hole. Each method's edges are its own highest filled and lowest empty levels of the same cell with nothing added. They can be tail states, and they and the film's own traps can lie on the miscoordinated atoms that a fast quench leaves. U is the level at which a charge gains an electron less that at which it loses one. It is given only at sites where every carrier is on or beside the defect, so its mean needn't be the difference of the mean levels. A carrier counts as spread if under about half of it lies in a sphere of 15 atoms' volume. So small a cell can't hold a shallow, hydrogen-like state. A state with no unpaired electron is spin-restricted. Each method has its own state of each charge, which is the lowest that it found, except that one with a spread carrier has to be 0.7 eV lower to count, and one with a carrier trapped elsewhere 0.5 eV. Charges that weren't tried can be lower, as the film itself can trap further carriers. A bond is any contact within 0.45 Å of the covalent radii's sum that no third atom bridges at over 80°. Formation energies have the Fermi level at the method's own valence edge, and exchange atoms with Si. They leave out what the glass itself gained, where undoing the defect shows a gain.", "charges_tried": ["−2", "−3", "−4"], "sites": 6, "levels": [{"charges": "−2/−3", "above_valence_edge_in_hse06_ev": {"mean": 3.12, "standard_deviation": 0.21, "sites": 6}, "below_conduction_edge_in_hse06_ev": {"mean": 2.71, "standard_deviation": 0.11, "sites": 6}, "above_valence_edge_by_site_in_hse06_ev": [3.43, 3.07, 3.16, 3.14, 2.77, 3.18], "above_valence_edge_in_r2scan_ev": {"mean": 2.26, "standard_deviation": 0.18, "sites": 6}}, {"charges": "−3/−4", "above_valence_edge_in_hse06_ev": {"mean": 2.28, "standard_deviation": 0.33, "sites": 6}, "below_conduction_edge_in_hse06_ev": {"mean": 3.55, "standard_deviation": 0.28, "sites": 6}, "above_valence_edge_by_site_in_hse06_ev": [2.61, 2.64, 2.03, 2.51, 1.97, 1.96], "above_valence_edge_in_r2scan_ev": {"mean": 1.55, "standard_deviation": 0.28, "sites": 6}}, {"charges": "−2/−4", "above_valence_edge_in_hse06_ev": {"mean": 2.7, "standard_deviation": 0.24, "sites": 6}, "below_conduction_edge_in_hse06_ev": {"mean": 3.13, "standard_deviation": 0.15, "sites": 6}, "above_valence_edge_by_site_in_hse06_ev": [3.02, 2.85, 2.59, 2.82, 2.37, 2.57], "above_valence_edge_in_r2scan_ev": {"mean": 1.91, "standard_deviation": 0.2, "sites": 6}}], "vertical_levels": [{"from_charge": "−3", "to_charge": "−4", "above_valence_edge_in_hse06_ev": {"mean": 4.28, "standard_deviation": 0.35, "sites": 6}, "below_conduction_edge_in_hse06_ev": {"mean": 1.55, "standard_deviation": 0.33, "sites": 6}, "above_valence_edge_by_site_in_hse06_ev": [4.58, 4.55, 3.82, 4.54, 3.84, 4.35]}, {"from_charge": "−4", "to_charge": "−3", "above_valence_edge_in_hse06_ev": {"mean": 0.9, "standard_deviation": 0.17, "sites": 4}, "below_conduction_edge_in_hse06_ev": {"mean": 5.03, "standard_deviation": 0.15, "sites": 4}, "above_valence_edge_by_site_in_hse06_ev": [1.09, 0.99, 0.72, 0.81, null, null], "notes_on_hse06": ["At 2 of the 6 sites there is no value, as a carrier lay away from the defect, the orbital nearest the gap wasn't the defect's, the changed state wasn't found on it, or a calculation failed. The mean leaves such sites out."]}], "u_by_charge_in_hse06_ev": {"−3": {"mean": -0.84, "standard_deviation": 0.3, "sites": 6}}, "states_in_hse06": [{"charge": "−2", "sites_by_where_its_carriers_lie": {"on or beside the defect": 6}, "sites_where_it_is_the_lowest_of_the_charges_tried_somewhere_in_the_gap": 6, "sites_by_unpaired_electrons": {"0": 6}, "sites_with_a_new_bond_between_anions": {"O–O": 6}, "formation_energy_in_r2scan_ev": {"mean": 12.97, "standard_deviation": 0.71, "sites": 6}}, {"charge": "−3", "sites_by_where_its_carriers_lie": {"on or beside the defect": 6}, "sites_where_it_is_the_lowest_of_the_charges_tried_somewhere_in_the_gap": 0, "sites_by_unpaired_electrons": {"1": 6}, "sites_by_element_with_most_spin": {"O": 6}, "formation_energy_in_r2scan_ev": {"mean": 15.23, "standard_deviation": 0.85, "sites": 6}}, {"charge": "−4", "sites_where_it_is_the_lowest_of_the_charges_tried_somewhere_in_the_gap": 6, "sites_by_unpaired_electrons": {"0": 6}, "formation_energy_in_r2scan_ev": {"mean": 16.78, "standard_deviation": 0.95, "sites": 6}}], "film": {"cells": 6, "atoms_in_a_cell": {"La": 20, "O": 70, "Si": 20}, "atoms_of_all_its_cells_by_number_of_bonds_in_r2scan": {"La": {"6": 12, "7": 42, "8": 59, "9": 7}, "O": {"2": 26, "3": 247, "4": 147}, "Si": {"4": 120}}, "density_in_r2scan_rvv10_g_per_cm3": 4.7, "static_dielectric_constant_in_r2scan": 13.55, "electronic_dielectric_constant_in_r2scan": 3.26, "gap_in_hse06_ev": 5.83, "gap_in_r2scan_ev": 4.61, "cells_found_to_trap_one_hole_stably_with_nothing_added_in_hse06": "6 of 6", "level_of_that_hole_above_valence_edge_in_hse06_ev": {"mean": 1.02, "standard_deviation": 0.19, "sites": 6}, "cells_found_to_trap_one_electron_stably_with_nothing_added_in_hse06": "6 of 6", "level_of_that_electron_above_valence_edge_in_hse06_ev": {"mean": 5.15, "standard_deviation": 0.28, "sites": 6}}, "run_times": ["a batch of r²SCAN relaxations in our DFT code, 129 runs (109 to 110 atoms): 13 to 742 s each on 16 vCPUs (AMD EPYC, Intel Xeon).", "a batch of HSE06 relaxations in our DFT code, 45 runs (109 to 110 atoms): 52 to 1,082 s each on 16 vCPUs (AMD EPYC).", "a batch of HSE06 single points in our DFT code, 6 runs (109 atoms): 45 to 5,284 s each on 16 vCPUs (AMD EPYC)."]}